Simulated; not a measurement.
{"formula": "ErCuSb2", "space_group": "P4/nmm", "property": "Seebeck coefficient against doping and temperature", "of": {"carriers": "holes"}, "method": {"name": "Boltzmann equation at a constant relaxation time, on HSE06's bands without spin–orbit coupling, as our own script fitted them to its levels and r²SCAN's", "program": "Our DFT code and BoltzTraP2 26.3.1", "known_error": "In our tests on five undoped semimetals at 300 K, it had the wrong sign in two, and missed the measured coefficients by 8 to 79 μV/K, while it gave another, Fe₂VAl, a false gap of about 1 eV. In later tests with our DFT code on ScAs and WSi₂, whose bands overlap by over 1 eV, it had the right signs, and missed their small coefficients by up to 7 μV/K. Our only test on a doped crystal whose bands overlap by over 0.1 eV in r²SCAN was Cu₃SbSe₄, which is really a semiconductor, and there it missed measured coefficients by up to 370 μV/K. Those tests were with spin–orbit coupling."}, "notes": ["Each mass is that of one parabolic band with as many holes and the same conductivity or Seebeck coefficient. Those are of the holes alone, and count the undoped crystal's own among them.", "The values without an axis are for grains of all orientations side by side.", "While one sign of carrier conducts, the coefficient depends on how the relaxation time changes with energy, and not on its length. The second set of values has scattering in proportion to the density of states, which in doped crystals missed measurements by more, nearly always falling short, and sometimes had the wrong sign. Among undoped semimetals it had the measured sign in CoSi, NbP, NbAs, TaAs and ScAs, but on r²SCAN's bands not in Fe₂VAl.", "Doping only moves the Fermi level in the static crystal's bands, which is crude at 10²¹ per cm³. Phonon drag and polarons are left out, and whether the crystal can be so doped or so heated isn't calculated.", "The remaining notes are on the crystal's structure and ground state.", "Er is calculated as trivalent, with its 4f electrons held in the core, so their moment and levels are left out. Its PAW file is pslibrary's, regenerated with an added f projector that was set by agreement with VASP.", "The ground state's values with spin–orbit coupling are our DFT code's without it, plus the changes that VASP finds in r²SCAN, since our DFT code can't add it with our PAW files that hold 4f electrons in the core."], "caution": "Some of these results are doubtful; see the notes after them.", "structure": {"origin_choice": 2, "cell": {"a": 4.236, "c": 9.958}, "sites": [["Er", "2c", 0.25, 0.25, 0.2519], ["Cu", "2a", 0.75, 0.25, 0], ["Sb", "2b", 0.75, 0.25, 0.5], ["Sb", "2c", 0.25, 0.25, 0.8394]], "relaxed_in": "r²SCAN", "starting_structure": "a calculated one from the Materials Project"}, "values": {"seebeck_coefficient_microvolt_per_K": null}, "ground_state": {"method": "r²SCAN", "program": "our DFT code", "energy_above_hull_meV_per_atom": 9, "magnetic_order_without_4f_moments": "none"}, "notes_on_the_results": {"notes": ["The interpolation misses further points by about 19 meV, which is more than our check allows. So the figures are only a guide, and aren't counted as this crystal's values.", "The bands are r²SCAN's, corrected by a fit to HSE06's own levels at 66 k-points. Near the edges the fit misses a point that is left out of it by about 26 meV, on average.", "The bands have an overlap of 0.91 eV, against an overlap of 0.98 eV in r²SCAN. A narrow gap or an overlap can change much with the method, and these results with it. The 4f electrons of Er are held in the core. That leaves out their moments, which would scatter the carriers, and their levels, which may lie in the gap and trap them.", "Within 0.3 eV of their top, the valence bands have maxima at Z (one valley, shared by 2 bands), at a point near k = (0, 0, 0.14) (2 valleys, 0.02 eV lower), at a point near k = (0.27, 0, 0.22) (8 valleys, 0.02 eV lower), at Γ (one valley, 0.04 eV lower) and further off at other points. Here k is in the reciprocal axes of the conventional cell. Near the valence band's top the fit misses one of HSE06's own levels by 35 meV, so a valley there may be only the fit's, and the holes' masses and coefficients may be well off. Near the conduction band's bottom the fit misses one of HSE06's own levels by 39 meV. Valleys with a barrier of under 15 meV between them count as one.", "These bands leave out spin–orbit coupling, which our DFT code can't give with the PAW files that we made to hold 4f in the core. It would change the coefficient wherever it splits or moves a band's edge, and may well split the holes', which several bands share. In VASP's r²SCAN, the bands have an overlap of 0.95 eV with it, and an overlap of 0.75 eV without.", "BoltzTraP2 interpolated the bands from 679 k-points that symmetry leaves distinct, and misses further points in and around the overlap by about 19 meV.", "If the real crystal has a gap, even HSE06 may leave it too narrow or closed, since the structure was relaxed without one, which can move the bonds that set it.", "The undoped crystal's own electrons and holes change the coefficient by 10 μV/K or more up to 10²¹ per cm³ at 300 K, up to 10²¹ at 600 K and up to 10²¹ at 900 K, and the second set's often at heavier doping and lower temperature too. Those values, of which some even have their sign reversed, hang on the overlap, and on giving electrons and holes the same relaxation time.", "The undoped values hang on the overlap, and the coefficient above all on the assumption that electrons and holes have the same relaxation time.", "No doping that was calculated gives the coefficient the carriers' own sign, so they have no power factor."]}, "run_times": {"this_property": ["Our DFT code, r²SCAN single point with band energies, 6 runs (8 atoms, 294 k-points): from 13 s (bands at 12 k-points) to 24 s (bands at 127 k-points) on 4 vCPUs (Intel Xeon), summing to 1.9 min.", "Our DFT code, r²SCAN single point with band energies, 3 runs (8 atoms, 294 k-points): from 5 s (bands at 134 k-points) to 12 s (bands at 150 k-points) on 16 vCPUs, summing to 25 s.", "Gaussian-process model of a hybrid's correction to the bands, 5 runs: 2 s each on 4 vCPUs (AMD EPYC), summing to 10 s.", "Our DFT code, HSE06 single point with band energies, 4 runs (8 atoms, 75 k-points, light settings): from 89 s to 3.4 min (both of those: bands at 12 k-points) on 16 vCPUs, summing to 10 min.", "BoltzTraP2, band interpolation and Boltzmann transport (8 atoms, 8 bands, 679 irreducible k-points): 24 s on 4 vCPUs (AMD EPYC).", "BoltzTraP2, band interpolation and search for valleys (8 atoms, 8 bands, 679 irreducible k-points): 22 s on 4 vCPUs (AMD EPYC).", "Together these used 3.1 vCPU-hours."]}}